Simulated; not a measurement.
{"step": "Mo(acac)* + O* → Mo(CH3C(O)CHC(CH2)O)* + OH*", "abbreviations": {"acac": "acetylacetonate, C5H7O2"}, "face": "Mo(111)", "about": "Part of a network of reactions for the thermal atomic layer deposition of Mo on itself. The slab was cut from the crystal at rev-vdW-DF2's lattice (a = 3.149 Å), and is 9.7 Å thick, with its lowest 50% of atoms held. In rev-vdW-DF2 its surface energy is 8% above that of the lowest face that was tried, (110). In rev-vdW-DF2's tests of this slab with Cl, CO and an adatom, a finer k-mesh than the energies' moved an energy of adsorption by up to 0.03 eV (1.5%), a wider cell (where the site was the same) by 0.010 eV (0.6%), and more held layers by 0.06 eV (3.7%), where the percentages are of those energies' mean size.", "method": "Plane-wave PAW DFT in our DFT code. rev-vdW-DF2 made the structures and vibrations, from starts that learned potentials proposed, and r²SCAN+rVV10, optB88-vdW and RPBE are single points on those structures. optB88-vdW is close kin to rev-vdW-DF2, so their agreement shows little, and RPBE has no dispersion, so it binds large fragments too weakly. A star marks what is adsorbed. Each fragment is alone in its cell on a clean face, where a film that grows is crowded and rough. Energies are electronic, with no zero-point energy unless they say so. The slab is Mo84, with its lowest 42 atoms held, in a cell of 1.20 nm² by 27.5 Å, with a dipole correction. Its k-mesh is 2×2 shifted for structures and 3×3 shifted for energies, which are extrapolated from a Gaussian smearing of 0.2 eV. Each energy had a search for lower electronic states. rev-vdW-DF2's also tested for a magnet, and the other methods have spin only where it found one. Wavenumbers are with the slab held still, so by the reduced mass the stretch of a bond to one of its atoms is too low, by up to about half where that atom is much the lighter. Reactants and products are each at their lowest found, and apart, from runs that aren't among those timed here. Atoms count as bonded within 1.22 times the sum of their covalent radii plus 0.1 Å, and hollows of different stacking aren't told apart.", "search": "The learned potential PET-MAD began 18 scans and 40 guesses with the bonds half made, and refined the lowest, which it also tried at 24 other places. Another learned potential climbed from 32 copies of the lowest tops. DFT tried 2 of the lowest paths, and a lower one may exist. Moves between sites and conformers are taken to be faster than the step. One calculator jumped between all these structures, which is the likely cause of any warning on its trajectory's energy.", "known_errors": ["Against 15 barriers of small molecules on Ru, Rh, Ir and NiAl, derived from measurements (three are those of functionals that match molecular beams, one of them RPBE), the mean absolute error was 0.41 eV (46% of the mean size) in rev-vdW-DF2, 0.50 (55%) in r²SCAN+rVV10, 0.35 (39%) in optB88-vdW and 0.16 (18%) in RPBE. On average rev-vdW-DF2 put the 7 from the gas 0.56 eV (77%) too low, the 5 splittings on the surface 0.29 eV (31%) too low and the 3 recombinations 0.28 eV (22%) too high. In rev-vdW-DF2, 29 differences between them of over 0.2 eV (0.87 on average) were 58% off, and 86% had the right sign. So rev-vdW-DF2 missed our pass mark (0.2 eV and 25%, with differences under 50% off and 85% right in sign). RPBE met it. Trends between faces are barely tested. No measured case had a halogen, a precursor or a large ligand, or was on Mo or a silicide.", "In all 26 whole reactions that were checked against tabulated enthalpies (of metal halides, carbonyls and RuO₄), all four methods put the way from the gaseous precursor to the film too far uphill, by a mean 1.6 to 1.9 eV a molecule (47% to 57% of the mean size). Their spread doesn't show this error, and how it's shared among the steps is unknown.", "A random 162 steps were searched again on PET-MAD alone, about three times as hard and from another seed. In rev-vdW-DF2 its top was over 0.1 eV lower (about 14% of a typical barrier) in 24, and that much higher in 11. Only 10 of the lower ones were converged saddles that lead to the products, and those were at most 0.5 eV lower.", "As a test of the program alone, VASP made r²SCAN+rVV10 single points on the same structures for 1099 steps of smaller fragments without spin. Its barriers differed from our DFT code's by a mean 0.004 eV (0.6% of their mean size), and by at most 0.03."], "outcome": "The top is a saddle that was converged on DFT's forces, with a negative curvature along its mode. DFT relaxations from its two sides gave the structures before and after it. Those could stop at 0.05 eV/Å, so either may be a shelf and no true minimum.", "top_above_the_reactants_eV": {"rev-vdW-DF2": 0.83, "r²SCAN+rVV10": 0.82, "optB88-vdW": 0.82, "RPBE": 0.7, "range": "0.13 eV, 16% of their mean size (0.01 eV without RPBE)"}, "reaction_energy_eV": {"rev-vdW-DF2": 0.04, "r²SCAN+rVV10": -0.07, "optB88-vdW": 0.03, "RPBE": 0.03, "range": "0.11 eV, of values near zero (0.11 eV without RPBE)", "signs": "differ"}, "rates": {"about": "By transition-state theory, at kT/h over the highest in free energy of the top and the two sides, with no tunnelling, diffusion or count of equivalent paths. Where two fragments meet, a constant is per site, and is to be multiplied by both coverages. The adsorbate's atoms vibrate harmonically on a rigid slab, with imaginary modes and those under 50 cm⁻¹ raised to that, which understates the entropy of what is loosely bound.", "°C": [200, 300, 400], "forward": {"rev-vdW-DF2_zero_point_change_to_the_top_eV": -0.12, "rev-vdW-DF2_prefactor_over_the_top_at_300_°C_per_s": "1.7e+12", "log10_rate_constant_per_s": {"rev-vdW-DF2": [4.6, 5.9, 6.9], "r²SCAN+rVV10": [4.8, 6.1, 7.0], "optB88-vdW": [4.7, 6.0, 7.0], "RPBE": [6.1, 7.1, 7.9], "range": [1.5, 1.2, 1.0], "range_without_RPBE": [0.2, 0.2, 0.1]}}, "backward": {"rev-vdW-DF2_zero_point_change_to_the_top_eV": -0.07, "rev-vdW-DF2_prefactor_over_the_top_at_300_°C_per_s": "3.7e+12", "log10_rate_constant_per_s": {"rev-vdW-DF2": [4.9, 6.2, 7.1], "r²SCAN+rVV10": [3.9, 5.4, 6.5], "optB88-vdW": [4.9, 6.2, 7.2], "RPBE": [6.2, 7.3, 8.1], "range": [2.3, 1.9, 1.6], "range_without_RPBE": [1.0, 0.8, 0.7]}}}, "in_rev-vdW-DF2": {"apart": {"Mo(acac)*": "Mo to 7 Mo; C to 1 Mo (×2); O to 1 Mo (×2); C to 2 Mo", "O*": "O to 4 Mo", "Mo(CH3C(O)CHC(CH2)O)*": "Mo to 7 Mo; C to 1 Mo (×4); O to 2 Mo (×2); H to 1 Mo", "OH*": "O to 2 Mo"}, "along_the_path": {"before": {"eV_against_the_top_on_the_structures_mesh": -0.62, "parting_C11–H13_Å": 1.09, "forming_H13–O16_Å": 2.23, "bonded": "Mo to 7 Mo; C to 1 Mo (×2); O to 1 Mo (×2); C to 2 Mo; O to 2 Mo"}, "top": {"eV_against_the_top_on_the_structures_mesh": 0.0, "parting_C11–H13_Å": 1.4, "forming_H13–O16_Å": 1.22, "bonded": "Mo to 7 Mo; C to 2 Mo (×2); O to 1 Mo (×2); O to 2 Mo"}, "after": {"eV_against_the_top_on_the_structures_mesh": -0.28, "parting_C11–H13_Å": 2.13, "forming_H13–O16_Å": 0.99, "bonded": "Mo to 7 Mo; C to 1 Mo; O to 1 Mo (×2); C to 2 Mo; O to 2 Mo"}}, "at_the_top": {"bonds_to_the_slab_Å": {"Mo1–Mo(s)": [2.48, 2.63, 2.66, 2.67, 2.98, 3.07, 3.09], "C6–Mo(s)": [2.29, 2.67], "O7–Mo(s)": [2.11], "C8–Mo(s)": [2.3, 2.62], "O15–Mo(s)": [2.16], "O16–Mo(s)": [2.02, 2.07]}, "own_bonds_Å": {"C2–C6": 1.51, "Mo1–O7": 2.13, "C6–O7": 1.39, "C6–C8": 1.5, "C8–C10": 1.47, "C10–C11": 1.41, "C11–H13": 1.4, "Mo1–O15": 2.18, "C10–O15": 1.35, "H13–O16": 1.22}, "bader_charge_e": -1.86, "bader_charges_e": {"Mo1": 0.49, "C2": 0.02, "C6": 0.33, "O7": -1.06, "C8": -0.27, "C10": 0.55, "C11": -0.15, "O15": -1.14, "O16": -1.09}, "work_function_eV": {"clean": 4.27, "with_it": 4.1}, "d_band_centre_of_the_bonded_atoms_when_clean_eV": -0.16, "largest_move_of_a_slab_atom_Å": 0.22, "wavenumbers_cm-1": "1351i 93 105 133 151 161 187 209 230 248 270 278 303 328 351 377 390 454 491 531 578 591 628 665 765 856 923 957 981 984 1008 1079 1168 1203 1218 1253 1283 1332 1360 1409 1415 1466 2696 2886 2957 2986 3005 3092", "structure_Å": "Mo1 0.00 0.00 0.92; C2 3.90 0.99 2.56; H3 4.36 0.00 2.48; H4 4.60 1.74 2.15; H5 3.72 1.21 3.63; C6 2.58 1.05 1.81; O7 1.77 -0.04 2.10; C8 1.97 2.40 1.67; H9 2.70 3.17 2.05; C10 0.65 2.70 2.24; C11 0.31 3.92 2.88; H12 -0.52 3.83 3.59; H13 -0.37 4.74 1.97; H14 1.14 4.55 3.20; O15 -0.32 1.78 2.12; O16 -1.00 5.48 1.24; Mo(s) 0.01 -0.03 -1.57; Mo(s) 1.72 1.93 -0.56; Mo(s) -2.57 0.46 -0.70; Mo(s) 0.85 -2.50 -0.70; Mo(s) -1.65 -1.92 0.09; Mo(s) -1.00 2.30 0.14; Mo(s) 2.50 -0.58 0.19; Mo(s) 3.38 3.92 0.06; Mo(s) -1.69 4.84 -0.61; Mo(s) 0.00 6.78 0.07"}}, "run_times": ["a search for a fragment's poses with the learned potential PET-MAD (99 atoms): 2,124 s on 16 vCPUs (Intel Xeon).", "a search for a step's saddles with the learned potential PET-MAD (100 atoms): 894 s on 16 vCPUs (AMD EPYC).", "rev-vdW-DF2 search for a saddle and its ends in our DFT code, with the learned potential PET-MAD choosing the steps (100 atoms): 850 s on 16 vCPUs (AMD EPYC).", "rev-vdW-DF2 relaxation of a slab in our DFT code (84 atoms): 71 s on 16 vCPUs (Intel Xeon).", "rev-vdW-DF2 single point on a slab in our DFT code, with a search for lower electronic states, 3 runs (84 to 100 atoms): 73 to 1,067 s each on 16 vCPUs (AMD EPYC, Intel Xeon).", "r²SCAN+rVV10 single point on a slab in our DFT code, with a search for lower electronic states, 2 runs (84 to 100 atoms): 220 to 388 s each on 16 vCPUs (AMD EPYC).", "optB88-vdW single point on a slab in our DFT code, with a search for lower electronic states, 2 runs (84 to 100 atoms): 70 to 180 s each on 16 vCPUs (AMD EPYC, Intel Xeon).", "RPBE single point on a slab in our DFT code, with a search for lower electronic states, 2 runs (84 to 100 atoms): 80 to 187 s each on 16 vCPUs (AMD EPYC, Intel Xeon).", "searches for saddles and their ends with a learned potential, and not DFT (100 atoms): 25 s on one shared H100.", "rev-vdW-DF2 force constants of an adsorbate by finite differences in our DFT code, 3 runs (100 atoms): 786 to 2,504 s each on 16 vCPUs (AMD EPYC, Intel Xeon)."]}